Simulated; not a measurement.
{"property": "capture of carriers at a defect's level", "host": "α-Al₂O₃", "formula": "Al2O3", "space_group": "R-3c", "defect": "Ge on a site of Al next to a vacancy of O", "symbol": "Ge_Al–v_O", "level": "(+3/+2)", "method": "Every value is calculated by DFT, and not measured, in our plane-wave PAW DFT code. Each is under its method's name: the screened hybrid HSE06; DD-r²SCAN, which is r²SCAN with a share of 1/ε∞ = 0.322 of unscreened exact exchange; the middle-range hybrid HISS; or plain r²SCAN, whose gap is too narrow. The cell has 190 sites, on r²SCAN's lattice, with one mean-value k-point and smooth cutoffs centred on 510 eV (HSE06 and HISS) and 540 eV (DD-r²SCAN and r²SCAN). Each charge's start came from a search of many sites, shapes and spins in r²SCAN and HSE06, on an earlier build. HSE06 relaxed those starts. To find two states that a downhill path joins, one charge's structure is then given the other charge and relaxed. Each method relaxed both states at those spins, and followed each along the line through the minima, with closed shells kept unpolarised. Lower electronic states were searched for at both minima's structures, and not at the other points. The points take a looser SCF tolerance than the default, which moved a test's energy by under 0.2 meV. Where the carrier leaves its orbital on the defect, the difference of the two curves is extended as a straight line. Levels have Kumagai and Oba's correction (Phys. Rev. B 89, 195205), and count from that method's own band edges. The ions beyond the cell are added, as a second vibration that a point charge displaces, to the relaxation energies, Huang–Rhys factors, light, barriers and cross-sections. Cross-sections follow Alkauskas, Yan and Van de Walle (Phys. Rev. B 90, 075202), on each method's anharmonic curves. All take HSE06's electron–phonon coupling with the bands within 26 meV of the edge, uncorrected for the cell's charge, and a point charge's Sommerfeld factor at HSE06's harmonic mean mass. That analysis is by our own code. There is no spin–orbit coupling, dispersion term, vibrational entropy or narrowing of the gap by vibrations.", "lab_check": {"result": "This kind missed most of the marks that were set before it was compared with measurements. Only its levels passed. The figures are HSE06's, mostly for Si, Ge and GaN, and no gate oxide or silicon nitride was checked.", "levels": "Passed in HSE06 and DD-r²SCAN, and missed in the other two. 55 of 57 were found, and missed by 0.13 eV on average (10% of the gap), and by up to 0.67. DD-r²SCAN's missed by 0.13, HISS's by 0.18 and r²SCAN's by 0.28. Differences within a host missed by 0.14 eV, which is 90% of their mean size, though those over 0.2 eV had the right sign in 93% of pairs. The only three in oxides (Ga₂O₃ and ZnO) were all about 0.4 eV too shallow (34 to 71% of their depth). HSE06's gaps of GaN and AlN are 8% too narrow, and the other hybrids' 5 to 16% too wide. Oxides' gaps may be further off.", "relaxation_energies": "Missed. 20 were too large by 0.17 eV on average (53% of the measured mean), as an offset and not a factor, and the other hybrids' were larger still. In GaN about 0.07 eV of that comes from how the measured ones are defined. Changes within a host were good to 28%, and those over 0.1 eV had the right sign in 96% of pairs. Ten phonon energies were 37% too low, largely as they leave out the ions beyond the cell.", "light": "Missed. All 16 energies were too low, by 0.45 eV on average (17%; DD-r²SCAN's missed by 12% and HISS's by 11%) and by up to 1.3 in ZnO, though changes over 0.2 eV within a host all had the right sign. Ten widths in GaN were within 11% on average, but their order was unreliable.", "cross_sections": "Missed badly. 30 of 44 got a value. The 16 that release under three times their relaxation energy were off by a median factor of 10, and by up to 10⁵. The other 14 were off by a median factor of about 6,000, and by up to 10¹⁰ or more, nearly all too low, as were all 7 at attractive centres.", "barriers": "Missed. The cross-sections' own had a value for only 11, which missed by 0.02 eV on average, or as much as their size. Of the 16 classical barriers on the curves, 8 were under 0.1 eV, and the rest were 0.12 to 2.3 eV. So a high barrier or a small cross-section here doesn't show that the real capture is slow."}, "known_error": "A random sample, of 69 levels of 25 defects, was repeated in HSE06 in a cell about twice as large, at one k-point. In gaps over 2 eV the levels moved by 0.3% of the gap on average, the relaxation energies by 1.5% of their mean and the barriers by 5% of theirs. In narrower gaps those were 1.3%, 7% and 27%, the last mostly in a few cases. Cross-sections typically moved under twofold, but at worst by over 10⁵ (in Ge). By the later, fuller set of those repeats, about one in nine distances between the minima, and one in seven Huang–Rhys factors, moved by 10% or more. Searching 26 crossings in all coordinates changed their barriers by about 20% of their mean, and lowered 5 by over 0.1 eV. In a small cell, VASP's HSE06 repeated 172 sums of the two relaxation energies to 0.3% of their mean in the wider gaps, and to 0.5% in the narrower. In one more it ended in another electronic state, and was 55% higher. A barrier that rests on an extended curve is rough. Searching 61 defects again, with three times the random moves, found a lower state at 7 of their 183 stable charges (4%).", "definitions": "Q is the mass-weighted distance along the straight line from the higher charge's minimum (x = 0) to the lower's (x = 1). A charge's relaxation energy is its energy at the other's structure above its own minimum. Its phonon energy is from the cell's curvature along Q about that minimum, and its Huang–Rhys factor counts the phonons in its relaxation. A barrier on the curves is the least classical energy at which the two states meet, with the carrier at its band's edge. Tunnelling or a crossing off the line can make a real activation energy far lower, and a repulsive centre's field adds to it. Marcus's is (released − λ)²/4λ, for the mean relaxation energy λ, where the two are within twofold. A capture is inverted if it releases more than the final charge's relaxation energy. Light's energies are vertical ones, between the level and that band's edge. They're given where they lie in the gap and both charges keep the carrier on the defect, and don't show that it glows. A width is at half height, for a Gaussian. It takes one vibration along the line for all those in the cell, and so is narrower than they would give wherever soft and stiff ones both take part. A cross-section is for direct capture by many phonons alone, into one final structure, and is the coefficient over √(3kT/m), with the density-of-states mass. It leaves out capture through excited or hydrogen-like states, other vibrations, Auger capture and light, so a real one can be far larger. The carrier is taken to be in its band, though many oxides trap holes by themselves. A host's atom between the sites, with an empty site beside it, has sometimes just swung aside by about 1 Å, with its bonds whole. A small v is a vacancy.", "notes_with_values_in_HSE06_unless_they_name_another_method": ["Some of these results are doubtful; see the notes after them."], "band_gap_eV": {"HSE06": 8.11, "DD-r²SCAN": 10.15, "HISS": 9.45, "r²SCAN": 7.15}, "level_above_valence_band_eV": {"HSE06": 2.83, "DD-r²SCAN": 3.89, "HISS": 3.56, "r²SCAN": 1.94}, "distance_between_the_minima_u½Å": {"HSE06": 2.08, "DD-r²SCAN": 2.09, "HISS": 2.1, "r²SCAN": 2.08}, "longest_move_of_an_atom_Å": {"HSE06": 0.17, "DD-r²SCAN": 0.17, "HISS": 0.17, "r²SCAN": 0.17}, "part_of_each_relaxation_energy_from_ions_beyond_the_cell_eV": 0.39, "states": [{"charge": 3, "net_spin_μB": 0, "structure_in_HSE06": "One Ge lies on a 6-fold site of Al, with 5 O at 1.75 to 1.93 Å. A 4-fold site of O is empty, 2.14 Å from the Ge.", "relaxation_energy_eV": {"HSE06": 1.62, "DD-r²SCAN": 1.73, "HISS": 1.75, "r²SCAN": 1.56}, "phonon_energy_meV": {"HSE06": 49, "DD-r²SCAN": 51, "HISS": 51, "r²SCAN": 48}, "Huang_Rhys_factor": {"HSE06": 29.0, "DD-r²SCAN": 30.0, "HISS": 30.0, "r²SCAN": 28.0}}, {"charge": 2, "net_spin_μB": 1, "structure_in_HSE06": "One Ge lies on a 6-fold site of Al, with 5 O at 1.82 to 1.97 Å. A 4-fold site of O is empty, 1.98 Å from the Ge.", "relaxation_energy_eV": {"HSE06": 1.6, "DD-r²SCAN": 1.68, "HISS": 1.69, "r²SCAN": 1.57}, "phonon_energy_meV": {"HSE06": 49, "DD-r²SCAN": 51, "HISS": 51, "r²SCAN": 49}, "Huang_Rhys_factor": {"HSE06": 28.0, "DD-r²SCAN": 29.0, "HISS": 29.0, "r²SCAN": 28.0}}], "electron_capture": {"reaction": "Ge_Al–v_O(+3) + e⁻ → Ge_Al–v_O(+2)", "centre": "attractive", "energy_released_eV": {"HSE06": 5.28, "DD-r²SCAN": 6.26, "HISS": 5.89, "r²SCAN": 5.21}, "barrier_rests_on_an_extended_curve_in": "HSE06 and r²SCAN", "barrier_on_the_curves_eV": {"HSE06": "over 2.5", "DD-r²SCAN": "over 2.5", "HISS": "over 2.5", "r²SCAN": "over 2.5"}, "Marcus's_barrier_eV": {"HSE06": 2.1, "DD-r²SCAN": "over 2.5", "HISS": "over 2.5", "r²SCAN": 2.12}, "emitted_light_eV": {"HSE06": 3.68, "DD-r²SCAN": 4.58, "HISS": 4.19, "r²SCAN": 3.64}, "its_width_at_0_K_eV": {"HSE06": 0.73, "DD-r²SCAN": 0.75, "HISS": 0.75, "r²SCAN": 0.73}, "absorbed_light_that_frees_the_carrier_eV": {"HSE06": 6.9, "DD-r²SCAN": 7.99, "HISS": 7.63, "r²SCAN": 6.77}, "doubts_on_the_cross_section": "In HSE06 the capture releases over three times its relaxation energy, where one vibration gives far too little, and other routes usually take over. An attractive centre often captures much faster through its hydrogen-like states.", "direct_multiphonon_cross_section_at_300_K_cm²": {"HSE06": "under 1e-24", "DD-r²SCAN": "under 1e-24", "HISS": "under 1e-24", "r²SCAN": "under 1e-24"}, "in_HSE06": {"coupling_eV_per_u½Å": 0.19, "coupling_taken_at": "Ge_Al–v_O(+2)", "Sommerfeld_factor_at_300_K": 30.0}}, "hole_capture": {"reaction": "Ge_Al–v_O(+2) + h⁺ → Ge_Al–v_O(+3)", "centre": "repulsive", "energy_released_eV": {"HSE06": 2.83, "DD-r²SCAN": 3.89, "HISS": 3.56, "r²SCAN": 1.94}, "barrier_on_the_curves_eV": {"r²SCAN": 0.03}, "Marcus's_barrier_eV": {"HSE06": 0.23, "DD-r²SCAN": 0.7, "HISS": 0.49, "r²SCAN": 0.02}, "emitted_light_eV": {"HSE06": 1.21, "DD-r²SCAN": 2.16, "HISS": 1.81, "r²SCAN": 0.38}, "its_width_at_0_K_eV": {"HSE06": 0.74, "DD-r²SCAN": 0.78, "HISS": 0.78}, "absorbed_light_that_frees_the_carrier_eV": {"HSE06": 4.43, "DD-r²SCAN": 5.57, "HISS": 5.25, "r²SCAN": 3.51}, "doubts_on_the_cross_section": "The coupling along the line is very weak, as it is where symmetry forbids it, so other vibrations, or a band just past the edge, may carry the capture. A point charge overstates the repulsion of so heavy or weakly screened a carrier.", "direct_multiphonon_cross_section_at_300_K_cm²": {"HSE06": 1.7e-24, "DD-r²SCAN": "under 1e-24", "HISS": "under 1e-24", "r²SCAN": 1.5e-22}, "in_HSE06": {"coupling_eV_per_u½Å": 0.0021, "coupling_taken_at": "Ge_Al–v_O(+3)", "Sommerfeld_factor_at_300_K": 5.9e-06, "coefficient_at_300_K_cm³_per_s": 1.4e-17, "cross_section_cm²": {"150 K": "under 1e-24", "450 K": 2e-23}}}, "agreement_between_methods": {"the_level_lies": {"in the gap's lower half": "HSE06, DD-r²SCAN, HISS and r²SCAN"}, "the_lower_barrier_on_the_curves_is": {"the hole's": "HSE06, DD-r²SCAN, HISS and r²SCAN"}, "the_electron's_capture_is": {"inverted": "HSE06, DD-r²SCAN, HISS and r²SCAN"}, "the_hole's_capture_is": {"inverted": "HSE06, DD-r²SCAN, HISS and r²SCAN"}, "range_of_λ_among_the_hybrids_as_percent_of_its_mean": 7}, "atoms_in_HSE06": {"orbital_that_takes_the_carrier": "By Löwdin's projections at x = 0.5 and one k-point, which can make like atoms differ, it has 19% on Ge1 (mostly p), 16% on Al2 (mostly p), 12% on Al1 (mostly p), 8% on Al3 (mostly p), 6% on O3 (mostly p) and 6% on O4 (mostly p), and 2% on the half of the atoms that is furthest from the defect.", "bonds_and_near_distances_that_change_most_Å_from_+3_to_+2": ["Al1–Ge1 3.954 → 3.695", "Al2–Ge1 3.154 → 2.917", "Al1–Al2 3.746 → 3.548", "O2–Al6 2.170 → 2.067", "Al7–O5 2.051 → 1.948", "O3–Al8 2.121 → 2.037", "Al4–O4 2.006 → 1.924", "O1–Ge1 1.749 → 1.820", "Al5–O3 1.966 → 1.899"], "shortest_distances_between_a_vacancy's_neighbours_Å": ["Al–Ge 2.94 → 2.79 (2.65 in the perfect crystal)", "Al–Ge 3.15 → 2.92 (2.79 in the perfect crystal)", "Al–Al 3.12 → 3.01 (2.79 in the perfect crystal)", "Al–Al 3.75 → 3.55 (3.22 in the perfect crystal)", "Al–Ge 3.95 → 3.70 (3.50 in the perfect crystal)", "Al–Al 4.00 → 3.83 (3.50 in the perfect crystal)"], "columns": "atom | place at x = 0, in Å from the defect's middle | move to x = 1, in Å | moments at x = 0 and 1, in μB | Bader charges likewise", "nearest_atoms": ["Ge1 | 0.80 -0.01 0.71 | -0.14 0.00 -0.10 | 0.00 0.23 | 2.53 2.04", "O1 | 2.38 -0.08 1.47 | -0.09 -0.01 -0.04 | 0.00 0.00 | -1.54 -1.56", "O2 | -0.12 1.40 1.35 | 0.02 0.06 0.06 | 0.00 0.05 | -1.53 -1.56", "O3 | -0.26 -1.34 1.36 | 0.00 -0.04 0.08 | 0.00 0.07 | -1.54 -1.58", "O4 | 1.31 -1.19 -0.70 | 0.06 -0.04 -0.03 | 0.00 0.07 | -1.58 -1.61", "O5 | 1.25 1.20 -0.72 | 0.08 0.05 -0.02 | 0.00 0.06 | -1.59 -1.62", "Al1 | -1.87 1.59 -1.72 | 0.06 -0.08 0.06 | 0.00 0.10 | 2.56 2.52", "Al2 | -1.90 -1.58 0.27 | 0.08 0.09 -0.05 | 0.00 0.14 | 2.57 2.51", "Al3 | 0.78 0.03 -2.22 | -0.03 -0.01 0.06 | 0.00 0.08 | 2.57 2.56", "Al4 | 3.12 -1.41 0.12 | -0.04 0.02 0.00 | 0.00 0.00 | 2.59 2.59", "Al5 | 0.69 -2.78 2.31 | 0.00 0.00 0.01 | 0.00 0.01 | 2.59 2.59", "Al6 | 0.68 2.79 2.81 | -0.01 -0.01 -0.01 | 0.00 0.00 | 2.59 2.59", "Al7 | 3.10 1.39 -1.58 | -0.02 0.01 0.01 | 0.00 0.01 | 2.59 2.59", "Al8 | -1.75 -1.37 2.88 | 0.01 0.00 -0.03 | 0.00 0.00 | 2.58 2.59"]}, "curves_in_HSE06": {"columns": "x | Q in u½Å | the cell's energy in eV above its own minimum, of Ge_Al–v_O(+3) | of Ge_Al–v_O(+2). Brackets mark a point that the curve leaves out, as one charge's electrons are changing their state there or before it, and a dash one that wasn't obtained.", "points": ["-1.45 | -3.02 | 2.600 | (6.487)", "-1.06 | -2.22 | 1.400 | 4.777", "-0.70 | -1.45 | 0.601 | 3.321", "-0.34 | -0.70 | 0.141 | 2.113", "0.00 | 0.00 | 0.000 | 1.205", "0.25 | 0.52 | 0.078 | 0.687", "0.50 | 1.04 | 0.309 | 0.309", "0.75 | 1.56 | 0.692 | 0.078", "1.00 | 2.08 | 1.223 | 0.000", "1.33 | 2.78 | 2.154 | 0.144", "1.68 | 3.51 | 3.358 | 0.604", "2.04 | 4.24 | 4.769 | 1.400", "2.41 | 5.02 | (6.329) | 2.593"]}, "host_crystal": {"primitive_cell_Å": ["-4.7596 0.0000 0.0000", "2.3798 -4.1219 0.0000", "-2.3798 1.3740 4.3321"], "supercell_matrix": [[-2, -3, -1], [0, 2, -1], [3, 0, -1]], "nearest_image_Å": 12.7, "means_over_directions_in_r²SCAN": {"optical_permittivity": 3.1, "static_permittivity": 10.1, "mean_longitudinal_optical_phonon_meV": 108}, "masses_of_one_band_and_valley_in_HSE06": {"electron": {"density_of_states": 0.38, "harmonic_mean": 0.38}, "hole": {"density_of_states": 2.1, "harmonic_mean": 0.9}}}, "notes_on_the_results": {"notes_with_values_in_HSE06_unless_they_name_another_method": ["This Ge_Al–v_O(+2) lies 0.39 eV above the lowest that was found at that charge, and so is metastable. The level between the two charges' lowest states is at 2.44 eV from the valence band's edge.", "Ge_Al–v_O(+2) is never the lowest charge (a negative U), by at least 0.09 eV: +3 and +1 are equal at 2.35 eV from the valence band's edge.", "In the search for starts this pair at +3 lay above its separated parts at every Fermi level, so there it isn't bound, and would last only while they can't move."]}, "run_times": ["HSE06 relaxation and search for lower electronic states in our DFT code, 4 runs (189 atoms): 17 to 22 s each on one H100.", "HSE06 in our DFT code: both charges' relaxations, the points of both curves, and the searches for lower electronic states (189 atoms): 156 s on one H100.", "HSE06 relaxation of the perfect supercell, and band edges in the primitive cell, in our DFT code (190 atoms): 22 s on one H200.", "HSE06 electron–phonon couplings with the band edges in our DFT code (189 atoms): 103 s on one H100.", "DD-r²SCAN in our DFT code: both charges' relaxations, the points of both curves, and the searches for lower electronic states (189 atoms): 182 s on one H100.", "DD-r²SCAN relaxation of the perfect supercell, and band edges in the primitive cell, in our DFT code (190 atoms): 14 s on one H200.", "HISS in our DFT code: both charges' relaxations, the points of both curves, and the searches for lower electronic states (189 atoms): 204 s on one H100.", "HISS relaxation of the perfect supercell, and band edges in the primitive cell, in our DFT code (190 atoms): 28 s on one H200.", "r²SCAN in our DFT code: both charges' relaxations, the points of both curves, and the searches for lower electronic states (189 atoms): 648 s on 32 vCPUs (AMD EPYC 9755).", "r²SCAN relaxation of the perfect supercell, and band edges in the primitive cell, in our DFT code (190 atoms): 12 s on 32 vCPUs (AMD EPYC)."]}